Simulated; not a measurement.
{"what": "The passage of one N atom through graphene with a divacancy whose 4 rim atoms are replaced by O.", "series": ["Non-metal atoms through graphene with a divacancy whose 4 rim atoms are replaced by O (the atom changes)", "N atoms through openings in graphene (the opening changes)"], "method": "Plane-wave PAW DFT in VASP 6.6.1, with Gaussian smearing of 0.05 eV, and a correction of the energy for the cell's dipole. Structures, and every value that names no other method, are from r²SCAN+rVV10 on a shifted 2×2 k-mesh, at its own lattice constant. Structures, paths and vibrations are on quicker settings (450 eV, coarser grids and softer datasets), and the values under energies are single points at 500 eV. At each minimum and top the next lower total moment was tried too. So was the next higher, if the free guest and the empty sheet have that much, if moments were opposed, or if the gap for turning a spin was under 1.2 eV. Where a low-lying state had two or more unpaired electrons on separate atoms, one start with those opposed was tried as well. The values of HSE06+D3(BJ), rev-vdW-DF2, RPBE+D3(0) are single points at those structures, from r²SCAN+rVV10's lowest spin state and any of another total within 0.4 eV, and not their own minima or saddles. D3 is added by the library dftd3, with no three-body term. Each value under energies includes the change that r²SCAN+rVV10 gave on a shifted 4×4 k-mesh. The periodic cell is neutral, with one guest, and the sheet free-standing, with no substrate or field. Spin is collinear, with no spin–orbit coupling. Energies are static, with no zero-point or thermal terms, except where they say so.", "search": "The learned potential PET-MAD-S 1.6 proposed the structures: it dropped the atom on up to ten spots of each face (or of one, where they're alike) and put it at 16 random places in the sheet, all within 2.5 Å of the defect's middle, and relaxed 4 ways through, of which 1 had its minima relaxed in DFT. The minima and tops given here were then relaxed in r²SCAN+rVV10, with every atom free and the cell fixed, by our own optimiser. A hop's images were roughly relaxed across it, each with a spring to its proposed place, and its saddle was then converged with no spring. A saddle's order was tested only in the guest's own vibrations. The atom was also dropped into the widest channel in r²SCAN+rVV10 itself, and straight over the potential's best landing if that lay within the sheet and no other drop had reached it. The potential disfavours an unbonded atom, so DFT also tried it in the widest straight channel, which promised no lower way. The path is the lowest over all those hops, which may be joined through copies by symmetry. Hops that looked far lower than the highest weren't climbed. No path was tried on which the atom stays behind in place of one of the sheet's, or carries one away, so a lower route may exist.", "lab_check": "This kind missed its only measured barrier: r²SCAN+rVV10 gives 4.2 eV for H through flat graphene, four times the 1.0 eV that one lab infers for it (Sun et al., arXiv:1912.09220), perhaps of another process. H's binding to graphene is within 3% of a value inferred from its lifetime on graphite, and Si's bond in graphene's vacancy within 4% of its imaged length. Six of seven observed sites or moments are right. The exception is H on h-BN, which is seen on B in a thin film, and here rests unbonded. Nothing is checked for the chalcogenides, or for a barrier at a defect.", "known_errors": "The search can miss a lower path or minimum. Two random cases that were searched again, harder and from another seed, gave the same within 1 meV, which is too few to say how often. The cell's size is still untested for atoms. The other functionals are at the main one's lattice constant, so part of their spread is strain. In graphene and h-BN, RPBE gains about 0.8 eV for each Å by which the sheet's bonds lengthen in all, which can be most of a low barrier, and rev-vdW-DF2 a third of that. ", "definitions": "A minimum counts if the guest has pulled none of the sheet's atoms from its place and lies within 3.3 Å of the defect's axis, or else only where no other was found. A landing is the lowest such one that an atom dropped from that side relaxed into, which can lie within the sheet, or any lower one on the paths at over 0.5 Å from the middle on that side, if the way from there has the same top. A barrier is the path's top over that landing, so it leaves out the energy to get away again afterwards. The binding energy is the free atom's and the empty sheet's, less that of the deepest minimum that counts, which needn't lie on the path. A height is over the sheet's middle plane, as that lies about the atom. ", "empty_sheet": {"cell": "C66O4", "lattice_constant_A": 2.456, "faces_are_alike": true, "widest_straight_channel_radius_to_the_nuclei_A": 1.9, "buckling_A": 0.0, "cell_moment_muB": 0, "about": "It was relaxed from the lowest form that an earlier search, in our DFT code, had found from starts near the plain cut. One whose atoms have hopped to other sites could be lower.", "largest_move_as_the_opening_relaxed_A": 0.1}, "free_atom_moment_muB": {"r²SCAN+rVV10": 3.0, "HSE06+D3(BJ)": 3.0, "rev-vdW-DF2": 3.0, "RPBE+D3(0)": 3.0}, "outcome": "There is no barrier to give, as no path gave a reliable top.", "energies": {"binding_energy_eV": {"r²SCAN+rVV10": 2.15, "HSE06+D3(BJ)": 2.03, "rev-vdW-DF2": 2.56, "RPBE+D3(0)": 2.38}, "deepest_minimum_over_half_a_molecule_of_N₂_eV": {"r²SCAN+rVV10": 2.63, "HSE06+D3(BJ)": 2.84, "rev-vdW-DF2": 2.56, "RPBE+D3(0)": 2.65}, "deepest_minimum_over_an_adatom_on_the_perfect_sheet_eV": {"r²SCAN+rVV10": -1.69, "HSE06+D3(BJ)": -1.62, "rev-vdW-DF2": -1.77, "RPBE+D3(0)": -1.73}}, "agreement": {"binding_energy": "The 4 functionals span 0.53 eV (25% of r²SCAN+rVV10's value), and agree on the sign."}, "landing_from_above": {"height_A": 1.43, "nearest_neighbours_A": {"C": [1.39, 1.39]}, "moment_in_the_guest's_paw_sphere_muB": 0.0, "guest_bader_charge_e": -0.96, "largest_move_of_a_sheet_atom_A": 0.54, "cell_moment_muB": 0}, "held_in_the_widest_channel": {"about": "In r²SCAN+rVV10 on the quicker settings, with the atom held at the height at which that is narrowest, and all else roughly relaxed on a spring. It needn't be a minimum or a saddle.", "over_the_free_atom_eV": 3.89}, "structures": {"about": "Cartesian positions in Å, from r²SCAN+rVV10, of the guest and then of 24 of the sheet's atoms about its way.", "cell": [[14.737, 0.0, 0.0], [-7.368, 12.762, 0.0], [0.0, 0.0, 14.0]], "empty": ["C -1.78 2.49 0.00", "O -0.58 1.81 0.00", "C 1.82 -3.89 0.00", "O 0.58 -1.81 0.00", "C 1.78 -2.49 0.00", "O 1.86 0.40 0.00", "C 3.05 -0.30 0.00", "C 0.63 2.49 0.00", "C 1.84 1.79 0.00", "C 2.99 -1.72 0.00", "C 4.25 -2.45 0.00", "C -4.28 -0.37 0.00", "C -3.07 -3.91 0.00", "C -1.85 -4.62 0.00", "C -4.30 -1.79 0.00", "C -3.07 -2.50 0.00", "C -3.05 0.30 0.00", "O -1.86 -0.40 0.00", "C -4.25 2.45 0.00", "C -2.99 1.72 0.00", "C -0.63 -3.90 0.00", "C 0.60 -4.62 0.00", "C -1.84 -1.79 0.00", "C -0.63 -2.49 0.00"], "landing_from_above": ["N -1.16 -2.00 1.69", "C -1.79 2.49 -0.06", "O -0.58 1.82 -0.07", "C 1.83 -3.90 0.03", "O 0.63 -1.83 0.05", "C 1.79 -2.49 0.01", "O 1.86 0.40 -0.07", "C 3.05 -0.30 -0.06", "C 0.62 2.49 -0.06", "C 1.84 1.78 -0.06", "C 3.00 -1.73 -0.04", "C 4.25 -2.45 -0.05", "C -4.29 -0.36 0.03", "C -3.08 -3.89 0.17", "C -1.83 -4.61 0.17", "C -4.31 -1.79 0.05", "C -3.11 -2.49 0.20", "C -3.05 0.31 0.01", "O -1.90 -0.37 0.04", "C -4.25 2.46 -0.05", "C -3.00 1.74 -0.04", "C -0.60 -3.94 0.21", "C 0.61 -4.63 0.06", "C -1.89 -1.76 0.54", "C -0.58 -2.52 0.54"]}, "run_times": ["r²SCAN+rVV10 relaxations of the perfect sheet's unit in VASP, at eight lattice constants (2 atoms): 292 s on 8 vCPUs (AMD EPYC).", "r²SCAN+rVV10 relaxation in VASP, with any trials of other spin states, 11 runs (70 to 71 atoms): 1,298 to 6,301 s each on 16 vCPUs (AMD EPYC, Intel Xeon).", "a search for resting places and paths, by the learned potential PET-MAD-S 1.6 (71 atoms): 1,010 s on 8 vCPUs (Intel Xeon).", "r²SCAN+rVV10 relaxation of one image across its path, in VASP, 39 runs (71 atoms): 776 to 11,693 s each on 16 vCPUs (AMD EPYC, Intel Xeon).", "r²SCAN+rVV10 search for a saddle in VASP, which didn't settle, 5 runs (71 atoms): 9,346 to 25,581 s each on 16 vCPUs (AMD EPYC, Intel Xeon).", "r²SCAN+rVV10 search for a saddle in VASP, with the guest's vibrations and any trials of other spin states there, 3 runs (71 atoms): 4,166 to 8,559 s each on 16 vCPUs (AMD EPYC).", "single points in VASP, with any trials of other spin states, by r²SCAN+rVV10, rev-vdW-DF2, RPBE+D3(0), 3 runs (70 to 71 atoms): 3,358 to 9,162 s each on 16 vCPUs (AMD EPYC, Intel Xeon).", "single points in VASP, with any trials of other spin states, by r²SCAN+rVV10, HSE06+D3(BJ), 3 runs (70 to 71 atoms): 3,707 to 5,788 s each on 32 vCPUs (AMD EPYC, Intel Xeon).", "single points in VASP, with any trials of other spin states, by r²SCAN+rVV10 (70 atoms): 3,699 s on 16 vCPUs (AMD EPYC).", "the guest's vibrations by finite differences, in r²SCAN+rVV10, in VASP (71 atoms): 973 s on 16 vCPUs (AMD EPYC).", "single points in VASP, with any trials of other spin states, by r²SCAN+rVV10, rev-vdW-DF2, RPBE+D3(0), 2 runs (1 to 2 atoms): 185 to 362 s each on 8 vCPUs (AMD EPYC, Intel Xeon).", "single points in VASP, with any trials of other spin states, by r²SCAN+rVV10, HSE06+D3(BJ), 2 runs (1 to 2 atoms): 123 to 265 s each on 8 vCPUs (AMD EPYC, Intel Xeon).", "single points in VASP, with any trials of other spin states, by r²SCAN+rVV10 (1 atoms): 145 s on 8 vCPUs (AMD EPYC).", "r²SCAN+rVV10 relaxation in VASP, with any trials of other spin states (2 atoms): 235 s on 8 vCPUs (AMD EPYC)."]}